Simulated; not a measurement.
{"formula": "Pd5SbSe", "space_group": "P4/mmm", "property": "Bader charges", "method": {"name": "r²SCAN, with Bader's analysis of the density", "program": "our DFT code", "known_error": "In our tests on over 100 crystals, our DFT code's and VASP's mean charges of an element differed by 0.01 e in the median, and by about 0.3 e at most, in perchlorates, where our DFT code's match a calculation with all the electrons."}, "notes": ["Sites are numbered by element in the order of the structure's list, and are given only where an element's atoms differ by 0.05 e or more.", "A Bader charge is not an oxidation state: in a salt it's usually smaller, and in an alloy it also counts how the atoms share the space.", "Our own script averages the atoms' charges, and gives any maximum of the density on a bond between two like atoms of a non-metal or metalloid to those atoms.", "Electrons between the atoms, as in an electride, count as an atom's unless the density has a maximum there.", "The values leave out spin–orbit coupling."], "structure": {"cell": {"a": 4.146, "c": 6.866}, "sites": [["Pd", "1a", 0, 0, 0], ["Pd", "4i", 0, 0.5, 0.277], ["Sb", "1c", 0.5, 0.5, 0], ["Se", "1b", 0, 0, 0.5]], "relaxed_in": "r²SCAN", "starting_structure": "a calculated one from the Alexandria database"}, "values": {"mean_charges_e": {"Pd": -0.08, "Sb": 0.61, "Se": -0.19}, "charges_of_unlike_sites_e": {"Pd1": -0.17, "Pd2": -0.06}, "mean_basin_volumes_Å3": {"Pd": 16.7, "Sb": 17.7, "Se": 16.8}}, "ground_state": {"method": "r²SCAN", "program": "our DFT code", "energy_above_hull_meV_per_atom": 79, "magnetic_order": "none"}, "run_times": {"this_property": ["Our DFT code, r²SCAN single point with Bader charges (7 atoms, 720 k-points): 17 s on 4 vCPUs (AMD EPYC)."]}}